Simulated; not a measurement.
{"formula": "CaLa3P4", "space_group": "Pm-3m", "property": "orbital make-up of the electronic states", "method": {"name": "r²SCAN+rVV10, with Löwdin's projections of the states", "program": "our DFT code", "known_error": "In our tests on 61 crystals, our DFT code and VASP agreed within 0.05 eV on a centre and 1 point on a share nine times in ten, but another choice of orbitals often changes a share by 10 to 60% of itself, and typically moves a centre by 0.1 eV, or by 0.3 for an early metal's d and 0.7 for a metal's p."}, "notes": ["Our DFT code projects the states on free atoms' orbitals, made orthogonal by Löwdin's method, and our own script averages over energy, so counts and shares are approximate.", "A shell's centre is the mean energy of the middle 80% of its filled states, over all its element's atoms, and its marks are the means around their 10% and 90% points. Its count includes its share of the bonds, so a formally empty shell has one too.", "Energies are from the Fermi level, and states are counted down to −12 eV, or −17 for La 5d and P 3p. A shell may have gaps between its marks, so its centre is a mean and needn't be a level. Weight in a distant band can pull a mark far out, and the centre too.", "Densities of states are of both spins, and are converged to about 5%, except beside narrow peaks and in dips. Those at the Fermi level are averaged over about 0.1 eV, so beside a steep edge they take in its tail.", "The rest of the states lies in shells that aren't named, such as most elements' outer s, or in no orbital, as between the atoms. Most metals' empty p shells aren't projected on, so their neighbours' counts and shares take in part of that weight.", "The empty d shell of Ca is projected on for the shares, and not for the counts.", "The d shells of Ca and La are wide enough to take in part of the neighbours' states, so their weight in the filled states and at the Fermi level can be too high.", "The f shell of La is empty in the free atom, so its count is mixed in from other states, and its weight in the filled states and at the Fermi level depends much on the projection."], "values": {"filled_shells": {"La 5d": {"electrons_per_atom": 2.0, "centre_eV": null, "lower_mark_eV": null, "upper_mark_eV": -0.4}, "La 4f": {"electrons_per_atom": 0.2, "centre_eV": -0.76, "lower_mark_eV": -4.1, "upper_mark_eV": -0.1}, "P 3p": {"electrons_per_atom": 4.1, "centre_eV": -1.05, "lower_mark_eV": -2.2, "upper_mark_eV": -0.2}}, "states_at_the_fermi_level_per_eV_per_atom": 0.68, "mean_states_per_eV_per_atom_in_ranges_from_the_fermi_level": {"−1.5 to 0 eV": 1.41, "−0.3 to 0 eV": 1.16, "0 to 0.3 eV": 0.38, "0 to 1.5 eV": 0.14}, "shares_at_the_fermi_level_percent": {"P 3p": 74, "La 5d": 12, "La 4f": 7, "Ca 3d": 3, "the rest": 3}, "states_at_the_fermi_level_per_eV_per_atom_of_its_element": {"Ca 3d": 0.17, "La 5d": 0.23, "La 4f": 0.12, "P 3p": 1.01}}, "structure": {"cell": {"a": 6.004}, "sites": [["Ca", "1a", 0, 0, 0], ["La", "3c", 0, 0.5, 0.5], ["P", "1b", 0.5, 0.5, 0.5], ["P", "3d", 0.5, 0, 0]], "relaxed_in": "r²SCAN+rVV10", "starting_structure": "a calculated one from the Alexandria database"}, "ground_state": {"method": "r²SCAN+rVV10", "program": "our DFT code", "energy_above_hull_meV_per_atom": 109, "magnetic_order": "none"}, "notes_on_the_results": {"notes": ["Part of La 5d lies far down, among the s bands, which pull its lower mark down to −8.5 eV, and can pull its centre too, which comes out at −1.98 eV, so neither is given as a value.", "Within 1.5 eV of the Fermi level the density of states, per eV and atom and averaged over about 0.1 eV, is highest (2.01) at −1.15 eV. It stays above half of that from −1.43 to −0.12 eV. Within 1.5 eV of the Fermi level it is lowest (0.002) at +0.65 eV."]}, "run_times": {"this_property": ["Our DFT code, r²SCAN+rVV10 single point with density of states, 2 runs (8 atoms, 6×6×6 k-mesh, 11×11×11 k-mesh for the density of states): 15 to 24 s each on 4 vCPUs (AMD EPYC).", "Of these, the runs added for the analysis of the shells (methods run: r²SCAN+rVV10) used 60 vCPU-seconds.", "Of these, the runs added for the analysis of the Fermi level (methods run: r²SCAN+rVV10) used 96 vCPU-seconds.", "A calculation may also rest on runs that weren't added for it."]}}